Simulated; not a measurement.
{"formula": "Li2Mg[B6O7(OH)6]2·2H2O", "space_group": "P-1", "property": "electric field gradients and quadrupole couplings", "method": {"name": "r²SCAN+rVV10", "program": "dft", "known_error": "In our tests on 74 crystals, 83 quadrupole couplings of various elements lay typically 10% from the measured ones, and within 25% four times in five, though small ones can be far off."}, "notes": ["The gradients are for atoms at rest. Vzz is the tensor's principal value of largest size. A coupling is the size of eQVzz/h, for the isotope's tabulated quadrupole moment Q (Stone, IAEA, INDC(NDS)-0833, 2021). A site's number counts its element's sites in the structure's order.", "Our tests had no ²H. Where water or a CH₃, NH₃ or NH₄ group turns, a measured coupling is an average, and can be far smaller.", "The remaining notes are on the crystal's structure and ground state.", "The gap in r²SCAN+rVV10 is typically 20 to 30% too narrow, by our tests."], "caution": "Some of these results are doubtful; see the notes after them.", "structure": {"cell": {"a": 6.881, "b": 9.044, "c": 9.25, "alpha": 70.53, "beta": 87.92, "gamma": 68.82}, "sites": [["Li", "2i", 0.2627, 0.7404, 0.7867], ["Mg", "1a", 0, 0, 0], ["H", "2i", 0.0667, 0.0259, 0.2689], ["H", "2i", 0.1015, 0.2674, 0.1705], ["H", "2i", 0.3025, 0.0474, 0.4324], ["H", "2i", 0.3397, 0.7643, 0.1585], ["H", "2i", 0.3456, 0.0281, 0.0567], ["H", "2i", 0.3588, 0.3806, 0.1638], ["H", "2i", 0.4138, 0.3445, 0.0132], ["H", "2i", 0.4964, 0.56, 0.6138], ["B", "2i", 0.0444, 0.502, 0.8255], ["B", "2i", 0.1094, 0.1133, 0.6531], ["B", "2i", 0.1379, 0.6524, 0.255], ["B", "2i", 0.2223, 0.6894, 0.4946], ["B", "2i", 0.2534, 0.2143, 0.8424], ["B", "2i", 0.4874, 0.0558, 0.6899], ["O", "2i", 0.0338, 0.8144, 0.4821], ["O", "2i", 0.0374, 0.6454, 0.8516], ["O", "2i", 0.0642, 0.9736, 0.7706], ["O", "2i", 0.0852, 0.2468, 0.7245], ["O", "2i", 0.1335, 0.5065, 0.2248], ["O", "2i", 0.2095, 0.7616, 0.125], ["O", "2i", 0.2184, 0.1009, 0.9879], ["O", "2i", 0.2355, 0.3747, 0.8526], ["O", "2i", 0.272, 0.6022, 0.3935], ["O", "2i", 0.3099, 0.0193, 0.3377], ["O", "2i", 0.3232, 0.0536, 0.6144], ["O", "2i", 0.3646, 0.6512, 0.6142], ["O", "2i", 0.4595, 0.1333, 0.7981], ["O", "2i", 0.4705, 0.3112, 0.119]], "relaxed_in": "r²SCAN+rVV10", "starting_structure": "a calculated one from the Materials Project"}, "values": {"sites": {"Li": {"Vzz_1e21_V_per_m2": 0.138, "asymmetry": 0.58, "isotope": "7Li", "quadrupole_coupling_size_MHz": 0.134, "highest_NQR_line_MHz": 0.071}, "Mg": {"Vzz_1e21_V_per_m2": 1.93, "asymmetry": 0.57, "isotope": "25Mg", "quadrupole_coupling_size_MHz": 9.29, "highest_NQR_line_MHz": 2.64}, "H1": {"Vzz_1e21_V_per_m2": 3.34, "asymmetry": 0.09, "isotope": "2H", "quadrupole_coupling_size_MHz": 0.231, "highest_NQR_line_MHz": 0.179}, "H2": {"Vzz_1e21_V_per_m2": 4.02, "asymmetry": 0.09, "isotope": "2H", "quadrupole_coupling_size_MHz": 0.278, "highest_NQR_line_MHz": 0.214}, "H3": {"Vzz_1e21_V_per_m2": 3.25, "asymmetry": 0.09, "isotope": "2H", "quadrupole_coupling_size_MHz": 0.224, "highest_NQR_line_MHz": 0.174}, "H4": {"Vzz_1e21_V_per_m2": 3.93, "asymmetry": 0.1, "isotope": "2H", "quadrupole_coupling_size_MHz": 0.271, "highest_NQR_line_MHz": 0.21}, "H5": {"Vzz_1e21_V_per_m2": 3.59, "asymmetry": 0.1, "isotope": "2H", "quadrupole_coupling_size_MHz": 0.248, "highest_NQR_line_MHz": 0.192}, "H6": {"Vzz_1e21_V_per_m2": 3.45, "asymmetry": 0.13, "isotope": "2H", "quadrupole_coupling_size_MHz": 0.239, "highest_NQR_line_MHz": 0.187}, "H7": {"Vzz_1e21_V_per_m2": 3.74, "asymmetry": 0.13, "isotope": "2H", "quadrupole_coupling_size_MHz": 0.258, "highest_NQR_line_MHz": 0.202}, "H8": {"Vzz_1e21_V_per_m2": 3.31, "asymmetry": 0.11, "isotope": "2H", "quadrupole_coupling_size_MHz": 0.229, "highest_NQR_line_MHz": 0.178}, "B1": {"Vzz_1e21_V_per_m2": 2.45, "asymmetry": 0.06, "Vzz_axis": "at 89° to its shortest bond (to O)", "isotope": "11B", "quadrupole_coupling_size_MHz": 2.4, "highest_NQR_line_MHz": 1.2}, "B2": {"Vzz_1e21_V_per_m2": 0.74, "asymmetry": 0.53, "Vzz_axis": "towards a neighbouring O", "isotope": "11B", "quadrupole_coupling_size_MHz": 0.722, "highest_NQR_line_MHz": 0.377}, "B3": {"Vzz_1e21_V_per_m2": 0.73, "asymmetry": 0.39, "Vzz_axis": "towards a neighbouring O", "isotope": "11B", "quadrupole_coupling_size_MHz": 0.72, "highest_NQR_line_MHz": 0.369}, "B4": {"Vzz_1e21_V_per_m2": 2.45, "asymmetry": 0.19, "Vzz_axis": "at 89° to its shortest bond (to O)", "isotope": "11B", "quadrupole_coupling_size_MHz": 2.41, "highest_NQR_line_MHz": 1.21}, "B5": {"Vzz_1e21_V_per_m2": 0.59, "asymmetry": 0.67, "Vzz_axis": "towards a neighbouring O", "isotope": "11B", "quadrupole_coupling_size_MHz": 0.579, "highest_NQR_line_MHz": 0.31}, "B6": {"Vzz_1e21_V_per_m2": 2.49, "asymmetry": 0.14, "Vzz_axis": "at 89° to its shortest bond (to O)", "isotope": "11B", "quadrupole_coupling_size_MHz": 2.44, "highest_NQR_line_MHz": 1.23}, "O1": {"Vzz_1e21_V_per_m2": 8.84, "asymmetry": 0.32, "isotope": "17O", "quadrupole_coupling_size_MHz": 5.47, "highest_NQR_line_MHz": 1.61}, "O2": {"Vzz_1e21_V_per_m2": 11.8, "asymmetry": 0.46, "isotope": "17O", "quadrupole_coupling_size_MHz": 7.32, "highest_NQR_line_MHz": 2.11}, "O3": {"Vzz_1e21_V_per_m2": 10.4, "asymmetry": 0.87, "isotope": "17O", "quadrupole_coupling_size_MHz": 6.45, "highest_NQR_line_MHz": 1.74}, "O4": {"Vzz_1e21_V_per_m2": -11.9, "asymmetry": 0.06, "isotope": "17O", "quadrupole_coupling_size_MHz": 7.34, "highest_NQR_line_MHz": 2.2}, "O5": {"Vzz_1e21_V_per_m2": 8.66, "asymmetry": 0.28, "isotope": "17O", "quadrupole_coupling_size_MHz": 5.36, "highest_NQR_line_MHz": 1.58}, "O6": {"Vzz_1e21_V_per_m2": 12.4, "asymmetry": 0.87, "isotope": "17O", "quadrupole_coupling_size_MHz": 7.65, "highest_NQR_line_MHz": 2.07}, "O7": {"Vzz_1e21_V_per_m2": 11.6, "asymmetry": 0.92, "isotope": "17O", "quadrupole_coupling_size_MHz": 7.17, "highest_NQR_line_MHz": 1.92}, "O8": {"Vzz_1e21_V_per_m2": 8.38, "asymmetry": 0.32, "isotope": "17O", "quadrupole_coupling_size_MHz": 5.19, "highest_NQR_line_MHz": 1.53}, "O9": {"Vzz_1e21_V_per_m2": 8.58, "asymmetry": 0.39, "isotope": "17O", "quadrupole_coupling_size_MHz": 5.31, "highest_NQR_line_MHz": 1.55}, "O10": {"Vzz_1e21_V_per_m2": 9.61, "asymmetry": 0.64, "isotope": "17O", "quadrupole_coupling_size_MHz": 5.95, "highest_NQR_line_MHz": 1.67}, "O11": {"Vzz_1e21_V_per_m2": 8.55, "asymmetry": 0.41, "isotope": "17O", "quadrupole_coupling_size_MHz": 5.29, "highest_NQR_line_MHz": 1.54}, "O12": {"Vzz_1e21_V_per_m2": 10.1, "asymmetry": 0.52, "isotope": "17O", "quadrupole_coupling_size_MHz": 6.27, "highest_NQR_line_MHz": 1.79}, "O13": {"Vzz_1e21_V_per_m2": 8.02, "asymmetry": 0.29, "isotope": "17O", "quadrupole_coupling_size_MHz": 4.96, "highest_NQR_line_MHz": 1.47}, "O14": {"Vzz_1e21_V_per_m2": -13.4, "asymmetry": 0.82, "isotope": "17O", "quadrupole_coupling_size_MHz": 8.29, "highest_NQR_line_MHz": 2.26}}}, "ground_state": {"method": "r²SCAN+rVV10", "program": "dft", "energy_above_hull_meV_per_atom": 0, "magnetic_order": "none"}, "notes_on_the_results": {"notes": ["By Löwdin's projections, B1's p orbital along the axis of Vzz holds 0.53 electrons, and the two across it 0.61 each on average; B4's p orbital along the axis of Vzz holds 0.53 electrons, and the two across it 0.61 each on average; B6's p orbital along the axis of Vzz holds 0.52 electrons, and the two across it 0.61 each on average. These counts move charge from anions to cations, so they compare only between sites with like neighbours, and to about 0.03 electron. In our tests an imbalance of under 0.2 electron followed the gradient poorly.", "Where the asymmetry is near 1, Vzz's sign and axis say little."]}, "run_times": {"this_property": ["r²SCAN+rVV10 single point with electric field gradients (59 atoms, 80 k-points): 29 s on 16 vCPUs (AMD EPYC).", "r²SCAN+rVV10 single point (59 atoms, 80 k-points): 47 s on 16 vCPUs (AMD EPYC).", "Together these used 20 vCPU-minutes."]}}